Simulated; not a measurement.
{"formula": "Y2Te3", "space_group": "R-3m", "property": "point defect", "of": {"defect": "Sb on Te's site", "site": ["Te", "3a", 0, 0, 0]}, "method": {"name": "DD-RSH-CAM supercell at one k-point, with the atoms held where r²SCAN+rVV10 left them after a search in PBEsol, and corrected for its size", "program": "VASP 6.6.1, with our DFT code for the band gap and the permittivities, and pydefect 0.10.1 for the correction", "known_error": "Four deep acceptors' levels were 0.4 to 1.2 eV deeper than measured."}, "notes": ["Only the nearest neighbours are listed, so longer bonds may be left out.", "The remaining notes are on the crystal's structure and ground state.", "The gap in r²SCAN+rVV10 is typically 20 to 30% too narrow, by our tests.", "With spin–orbit coupling a gap in r²SCAN+rVV10 is usually too narrow, so it needn't be nearer the real one than the gap without."], "caution": "Some of these results are doubtful; see the notes after them.", "values": {"host_band_gap_eV": 1.67, "stable_charges": [0, -1], "transition_levels": [{"charges": "0/-1", "above_valence_band_eV": null, "below_conduction_band_eV": null}]}, "structure": {"cell": {"a": 4.365, "c": 31.413}, "sites": [["Y", "6c", 0, 0, 0.3969], ["Te", "3a", 0, 0, 0], ["Te", "6c", 0, 0, 0.2196]], "relaxed_in": "r²SCAN+rVV10", "starting_structure": "a calculated one from the Alexandria database"}, "ground_state": {"method": "r²SCAN+rVV10", "program": "our DFT code", "energy_above_hull_meV_per_atom": 74, "magnetic_order": "none"}, "notes_on_the_results": {"notes": ["Charges from +1 to −1 were calculated, in a supercell of 50 atoms whose images lie 11.5 Å apart. There, at one mean-value k-point, away from Γ, VASP relaxed ten defect structures with PBEsol, and then, with r²SCAN+rVV10, the best at each charge that the defect held. A relaxation stops, often at its first step in the second functional, once it is predicted to gain under 4 meV more in the first or 8 meV in the second, and that gain is counted. One that runs out of steps may have up to 50 meV left. The size correction (after Kumagai and Oba) uses a static permittivity of 7.7 to 17.2 by axis. Of two sites it is on the one that is lowest at a charge of −1, by 0.98 eV in PBEsol. Its other charges were started only there, and on another site its levels may differ.", "VASP then ran DD-RSH-CAM on three of the defect's structures and on the perfect cell, with the atoms held. Those are the states that were stable in r²SCAN or might become so, and the hybrid hasn't tested any other charge. The valence-band top is the perfect cell's highest level, moved by r²SCAN's step from its k-point to the true top, and the gap of 1.7 eV is DD-RSH-CAM's by our DFT code. These values leave out spin–orbit coupling, which narrows the ground state's gap by 0.21 eV. DD-RSH-CAM's share of exact exchange falls from 100% at short range to 12% at long range, which is the inverse of the crystal's electronic permittivity, and is half way between at 0.4 Å.", "A carrier is widely spread in the hybrid. In so small a cell its exchange with itself and the size correction then make its level too deep, so that isn't settled. In our tests such acceptors came out 0.15 to 0.35 eV deeper than measured.", "As the Fermi level rises through the gap, the defect's charge goes from 0 to −1. (0/−1) isn't settled, and came out 0.16 eV above the valence-band top and 1.50 eV below the conduction-band bottom. No positive state was found to be stable in the gap (though the crossing (+1/0) lies only 0.28 eV inside the valence band).", "Counting from the valence-band top, the study from r²SCAN+rVV10's energies, in HSE06's gap of 1.5 eV, has (0/−1) shallow, about 0.051 eV from the valence-band top by a hydrogen-like model.", "At a charge of −1, it has 6 Y at 3.13 Å, where Te had 6 Y at 3.22 Å. At a charge of 0, with one unpaired electron and 39% of the atoms' spin on one Sb and four Te, it has 6 Y at 3.15 Å, where Te had 6 Y at 3.22 Å.", "At a charge of 0 a carrier has a wide orbital, which in so small a cell gains up to 0.19 eV too much by exchange with itself, so it may be bound that much less.", "The remaining notes are on the crystal's structure and ground state.", "The crystal lies 74 meV per atom above another structure of this formula, one from the Materials Project in space group Fddd."]}, "run_times": {"this_property": ["Our DFT code, r²SCAN DFPT permittivity and Born charges with their ground state (5 atoms, 100 k-points, 500-point k-mesh for the density and further k-points of its own for the field's response): 80 s on 4 vCPUs (Intel Xeon).", "Our DFT code, RPA@r²SCAN dielectric matrix at one q-point with its ground state (5 atoms, 4 k-points, 721 empty bands, 150 eV screening cutoff): 6 s on 16 vCPUs (Intel Xeon).", "Our DFT code, DD-RSH-CAM single point (5 atoms, 100 k-points): 82 s on 16 vCPUs (Intel Xeon).", "Our DFT code, DD-RSH-CAM's screened stand-in single point with band energies (5 atoms, 100 k-points, bands at 4 k-points): 65 s on 16 vCPUs (Intel Xeon).", "Our DFT code, r²SCAN single point, 2 runs (5 atoms): 5 s (64 k-points) and 9 s (338 k-points) on 4 vCPUs (Intel Xeon).", "Our DFT code, r²SCAN single point with band energies, 4 runs (5 atoms): from 7 s (64 k-points, bands at 19 k-points) to 9 s (64 k-points, bands at 49 k-points) on 4 vCPUs (Intel Xeon), summing to 31 s.", "Our DFT code, HSE06 single point with band energies (5 atoms, 100 k-points, bands at 4 k-points): 80 s on 16 vCPUs (Intel Xeon).", "Our DFT code, r²SCAN DFPT Γ-point phonons, permittivity and Born charges with their ground state (5 atoms, 100 k-points, 500-point k-mesh for the density and further k-points of its own for the field's response): 71 s on 16 vCPUs (Intel Xeon).", "pydefect, finite-size charge corrections, 12 runs: 2 to 4 s each on 4 vCPUs (AMD EPYC), summing to 28 s.", "Its runs, timed or not, include those on the perfect crystal, and the semilocal search for the defect's structures."]}}